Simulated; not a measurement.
{"series": "Loss of X from AsX3 as a radical, in the gas", "what_changes": "the ligand X", "about": "These values are gathered from the members' own records, and the series may have further members that aren't given here. A pair of members is compared in the methods that have both. The methods disagree on it if two put it in opposite orders, each by more than any stated margin, and it's otherwise too close to tell if one is within that margin. Signs are counted likewise. A percentage is null where the mean size is within the margin. Agreement between methods doesn't show that they're right.", "quantities": [{"quantity": "the reaction's enthalpy at 298 K, in kJ/mol", "methods_and_checks": ["Single points, in Gaussian bases, on PBE0-D3(BJ) structures, with shared vibrational and spin–orbit terms. CCSD(T) is in a triple-zeta basis, with MP2's correction to quadruple zeta. A member may never have been made. The check that follows covers only the members that are marked as within it. On 36 measured main-group bond enthalpies (nearly all to H, halogens or alkyls, and none of them to Ga or In), ωB97M-V is off by a mean of 10 kJ/mol (3.1%), and passes the marks that were set beforehand."], "members": [{"member": "AsH3 (X = H)", "note": "It's within the check.", "ωB97M-V": 306.4, "PBE0-D3(BJ)": 300.9, "r²SCAN-D4": 303.2, "ωB97M(2)": 311.4, "CCSD(T)": 309.7}, {"member": "AsMe3 (X = Me)", "note": "It's within the check.", "ωB97M-V": 271.2, "PBE0-D3(BJ)": 266.8, "r²SCAN-D4": 250.1, "ωB97M(2)": 279.4, "CCSD(T)": 271.3}, {"member": "AsEt3 (X = Et)", "note": "It's within the check.", "ωB97M-V": 258.6, "PBE0-D3(BJ)": 252.0, "r²SCAN-D4": 234.8, "ωB97M(2)": 268.8, "CCSD(T)": 263.3}, {"member": "As(nPr)3 (X = nPr, propyl)", "note": "It's within the check.", "ωB97M-V": 262.3, "PBE0-D3(BJ)": 255.6, "r²SCAN-D4": 239.1, "ωB97M(2)": 272.8, "CCSD(T)": 266.9}, {"member": "As(iPr)3 (X = iPr, isopropyl)", "note": "It's within the check.", "ωB97M-V": 240.8, "PBE0-D3(BJ)": 230.5, "r²SCAN-D4": 213.2, "ωB97M(2)": 251.7, "CCSD(T)": 247.7}, {"member": "As(CF3)3 (X = CF3, trifluoromethyl)", "note": "It's within the check.", "ωB97M-V": 258.0, "PBE0-D3(BJ)": 240.8, "r²SCAN-D4": 238.7, "ωB97M(2)": 261.3, "CCSD(T)": 255.3}, {"member": "As(vinyl)3 (X = vinyl, vinyl)", "ωB97M-V": 280.2, "PBE0-D3(BJ)": 269.8, "r²SCAN-D4": 247.5, "ωB97M(2)": 290.2, "CCSD(T)": 282.4}, {"member": "AsPh3 (X = Ph)", "ωB97M-V": 308.7, "PBE0-D3(BJ)": 299.4, "r²SCAN-D4": 277.6, "ωB97M(2)": 320.1, "CCSD(T)": 311.1}, {"member": "As(SiH3)3 (X = SiH3, silyl)", "note": "It's within the check.", "ωB97M-V": 283.0, "PBE0-D3(BJ)": 279.0, "r²SCAN-D4": 266.0, "ωB97M(2)": 289.0, "CCSD(T)": 283.0}, {"member": "As(SiMe3)3 (X = SiMe3, trimethylsilyl)", "note": "It's within the check.", "ωB97M-V": 308.1, "PBE0-D3(BJ)": 299.1, "r²SCAN-D4": 284.9, "ωB97M(2)": 312.4, "CCSD(T)": 308.6}, {"member": "AsF3 (X = F)", "note": "It's within the check.", "ωB97M-V": 482.9, "PBE0-D3(BJ)": 471.8, "r²SCAN-D4": 484.2, "ωB97M(2)": 486.0, "CCSD(T)": 480.1}, {"member": "AsCl3 (X = Cl)", "note": "It's within the check.", "ωB97M-V": 305.9, "PBE0-D3(BJ)": 308.0, "r²SCAN-D4": 309.4, "ωB97M(2)": 307.1, "CCSD(T)": 297.3}, {"member": "AsBr3 (X = Br)", "note": "It's within the check.", "ωB97M-V": 233.6, "PBE0-D3(BJ)": 247.8, "r²SCAN-D4": 249.0, "ωB97M(2)": 245.7, "CCSD(T)": 239.8}, {"member": "AsI3 (X = I)", "note": "It's within the check.", "ωB97M-V": 164.4, "PBE0-D3(BJ)": 183.2, "r²SCAN-D4": 177.6, "ωB97M(2)": 180.7, "CCSD(T)": 176.2}, {"member": "As(NCO)3 (X = NCO, isocyanato)", "ωB97M-V": 313.8, "PBE0-D3(BJ)": 314.3, "r²SCAN-D4": 306.1, "ωB97M(2)": 325.9, "CCSD(T)": 316.1}, {"member": "As(NH2)3 (X = NH2, amido)", "ωB97M-V": 295.2, "PBE0-D3(BJ)": 287.5, "r²SCAN-D4": 277.8, "ωB97M(2)": 303.5, "CCSD(T)": 294.2}, {"member": "As(NHMe)3 (X = NHMe, methylamido)", "ωB97M-V": 269.3, "PBE0-D3(BJ)": 259.0, "r²SCAN-D4": 246.7, "ωB97M(2)": 279.2, "CCSD(T)": 273.9}, {"member": "As(NHtBu)3 (X = NHtBu, tert-butylamido)", "ωB97M-V": 271.2, "PBE0-D3(BJ)": 259.5, "r²SCAN-D4": 245.2, "ωB97M(2)": 279.2, "CCSD(T)": 273.7}, {"member": "As(NMe2)3 (X = NMe2, dimethylamido)", "ωB97M-V": 239.6, "PBE0-D3(BJ)": 228.0, "r²SCAN-D4": 212.7, "ωB97M(2)": 250.0, "CCSD(T)": 246.2}, {"member": "As(NEt2)3 (X = NEt2, diethylamido)", "ωB97M-V": 230.5, "PBE0-D3(BJ)": 217.0, "r²SCAN-D4": 200.7, "ωB97M(2)": 239.3, "CCSD(T)": 237.5}, {"member": "As(NiPr2)3 (X = NiPr2, diisopropylamido)", "ωB97M-V": 209.2, "PBE0-D3(BJ)": 190.0, "r²SCAN-D4": 166.6, "ωB97M(2)": 209.7}, {"member": "As(hmds)3 (X = hmds, bis(trimethylsilyl)amido)", "ωB97M-V": 245.4, "PBE0-D3(BJ)": 233.8, "r²SCAN-D4": 208.9, "ωB97M(2)": 246.8}, {"member": "As(OH)3 (X = OH, hydroxo)", "ωB97M-V": 381.3, "PBE0-D3(BJ)": 371.2, "r²SCAN-D4": 372.0, "ωB97M(2)": 388.8, "CCSD(T)": 381.2}, {"member": "As(OMe)3 (X = OMe, methoxo)", "ωB97M-V": 318.4, "PBE0-D3(BJ)": 304.7, "r²SCAN-D4": 302.9, "ωB97M(2)": 330.4, "CCSD(T)": 328.6}, {"member": "As(OEt)3 (X = OEt, ethoxo)", "ωB97M-V": 319.0, "PBE0-D3(BJ)": 304.8, "r²SCAN-D4": 302.7, "ωB97M(2)": 331.7, "CCSD(T)": 330.7}, {"member": "As(OiPr)3 (X = OiPr, isopropoxo)", "ωB97M-V": 329.6, "PBE0-D3(BJ)": 314.7, "r²SCAN-D4": 311.3, "ωB97M(2)": 340.5, "CCSD(T)": 338.7}, {"member": "As(OtBu)3 (X = OtBu, tert-butoxo)", "ωB97M-V": 323.2, "PBE0-D3(BJ)": 306.1, "r²SCAN-D4": 302.3, "ωB97M(2)": 332.4, "CCSD(T)": 330.8}, {"member": "As(OSiMe3)3 (X = OSiMe3, trimethylsiloxo)", "ωB97M-V": 398.6, "PBE0-D3(BJ)": 385.9, "r²SCAN-D4": 379.1, "ωB97M(2)": 406.7, "CCSD(T)": 405.6}, {"member": "As(SH)3 (X = SH, sulfanyl)", "ωB97M-V": 238.4, "PBE0-D3(BJ)": 241.0, "r²SCAN-D4": 233.2, "ωB97M(2)": 243.3, "CCSD(T)": 234.9}, {"member": "As(SMe)3 (X = SMe, methanethiolato)", "ωB97M-V": 235.8, "PBE0-D3(BJ)": 237.4, "r²SCAN-D4": 227.9, "ωB97M(2)": 242.5, "CCSD(T)": 236.5}], "agreement": {"margin": 4.0, "all methods": {"on_each_member's_sign": {"agree": 30, "disagree": 0}, "on_each_pair's_order": {"agree": 370, "disagree": 26, "too_close_to_tell": 39}}, "PBE0-D3(BJ) against ωB97M-V": {"on_each_member's_sign": {"agree": 30, "disagree": 0}, "on_each_pair's_order": {"agree": 390, "disagree": 10, "too_close_to_tell": 35}, "mean_difference": -7.43, "mean_absolute_difference_as_percent_of_the_mean_size": 3.5, "mean_absolute_difference_in_changes_between_members_as_percent_of_their_mean_size": 13.8}, "r²SCAN-D4 against ωB97M-V": {"on_each_member's_sign": {"agree": 30, "disagree": 0}, "on_each_pair's_order": {"agree": 378, "disagree": 15, "too_close_to_tell": 42}, "mean_difference": -17.0, "mean_absolute_difference_as_percent_of_the_mean_size": 6.7, "mean_absolute_difference_in_changes_between_members_as_percent_of_their_mean_size": 23.4}, "ωB97M(2) against ωB97M-V": {"on_each_member's_sign": {"agree": 30, "disagree": 0}, "on_each_pair's_order": {"agree": 405, "disagree": 1, "too_close_to_tell": 29}, "mean_difference": 8.13, "mean_absolute_difference_as_percent_of_the_mean_size": 2.8, "mean_absolute_difference_in_changes_between_members_as_percent_of_their_mean_size": 6.7}, "CCSD(T) against ωB97M-V": {"on_each_member's_sign": {"agree": 28, "disagree": 0}, "on_each_pair's_order": {"agree": 352, "disagree": 1, "too_close_to_tell": 25}, "mean_difference": 3.33, "mean_absolute_difference_as_percent_of_the_mean_size": 1.6, "mean_absolute_difference_in_changes_between_members_as_percent_of_their_mean_size": 8.6}}}, {"quantity": "the length of the bond that breaks, in Å", "methods_and_checks": ["Relaxed in PBE0-D3(BJ), in the DFT code. On 33 measured gas-phase bond lengths, PBE0-D3(BJ) is off by a mean of 0.009 Å (0.5%), and passes the marks that were set beforehand."], "members": [{"member": "AsH3 (X = H)", "PBE0-D3(BJ)": 1.518}, {"member": "AsMe3 (X = Me)", "PBE0-D3(BJ)": 1.963}, {"member": "AsEt3 (X = Et)", "PBE0-D3(BJ)": 1.973}, {"member": "As(nPr)3 (X = nPr, propyl)", "PBE0-D3(BJ)": 1.972}, {"member": "As(iPr)3 (X = iPr, isopropyl)", "PBE0-D3(BJ)": 2.002}, {"member": "As(CF3)3 (X = CF3, trifluoromethyl)", "PBE0-D3(BJ)": 2.021}, {"member": "As(vinyl)3 (X = vinyl, vinyl)", "PBE0-D3(BJ)": 1.944}, {"member": "AsPh3 (X = Ph)", "PBE0-D3(BJ)": 1.953}, {"member": "As(SiH3)3 (X = SiH3, silyl)", "PBE0-D3(BJ)": 2.356}, {"member": "As(SiMe3)3 (X = SiMe3, trimethylsilyl)", "PBE0-D3(BJ)": 2.355}, {"member": "AsF3 (X = F)", "PBE0-D3(BJ)": 1.715}, {"member": "AsCl3 (X = Cl)", "PBE0-D3(BJ)": 2.168}, {"member": "AsBr3 (X = Br)", "PBE0-D3(BJ)": 2.331}, {"member": "AsI3 (X = I)", "PBE0-D3(BJ)": 2.553}, {"member": "As(NCO)3 (X = NCO, isocyanato)", "PBE0-D3(BJ)": 1.84}, {"member": "As(NH2)3 (X = NH2, amido)", "PBE0-D3(BJ)": 1.856}, {"member": "As(NHMe)3 (X = NHMe, methylamido)", "PBE0-D3(BJ)": 1.857}, {"member": "As(NHtBu)3 (X = NHtBu, tert-butylamido)", "PBE0-D3(BJ)": 1.857}, {"member": "As(NMe2)3 (X = NMe2, dimethylamido)", "PBE0-D3(BJ)": 1.865}, {"member": "As(NEt2)3 (X = NEt2, diethylamido)", "PBE0-D3(BJ)": 1.868}, {"member": "As(NiPr2)3 (X = NiPr2, diisopropylamido)", "PBE0-D3(BJ)": 1.854}, {"member": "As(hmds)3 (X = hmds, bis(trimethylsilyl)amido)", "PBE0-D3(BJ)": 1.885}, {"member": "As(OH)3 (X = OH, hydroxo)", "PBE0-D3(BJ)": 1.794}, {"member": "As(OMe)3 (X = OMe, methoxo)", "PBE0-D3(BJ)": 1.79}, {"member": "As(OEt)3 (X = OEt, ethoxo)", "PBE0-D3(BJ)": 1.79}, {"member": "As(OiPr)3 (X = OiPr, isopropoxo)", "PBE0-D3(BJ)": 1.791}, {"member": "As(OtBu)3 (X = OtBu, tert-butoxo)", "PBE0-D3(BJ)": 1.798}, {"member": "As(OSiMe3)3 (X = OSiMe3, trimethylsiloxo)", "PBE0-D3(BJ)": 1.775}, {"member": "As(SH)3 (X = SH, sulfanyl)", "PBE0-D3(BJ)": 2.245}, {"member": "As(SMe)3 (X = SMe, methanethiolato)", "PBE0-D3(BJ)": 2.248}]}]}